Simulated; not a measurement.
{"material": "amorphous HfZnO₃ on Si", "family": "amorphous insulators on silicon, germanium and other cubic channels", "design": {"channel": "Si", "host": "Hf", "guest": "Zn", "share": 0.5, "nitrogen": 0}, "what": "one periodic stack of amorphous HfZnO₃ and Si(001), with two interfaces", "formula": "Hf25Zn25O91Si88", "method": "A stack is periodic, with two abrupt interfaces on Si(001), and has no native oxide, interlayer, hydrogen or fixed charge. The insulator has just enough extra anions to take the electrons of the faces' cut bonds. The insulator was melted and quenched between the faces by the learned potential PET-MAD, with every mass set to 25 u, under restraints that keep the channel whole, its back bonds free of anions, the anions apart and the film unpolarised. Then r²SCAN relaxed it for up to about eight steps at one k-point, with the channel's inner planes held, and lined up the two sides by the potentials at their atoms. The insulator's edges are medians over 6 cells of the glass alone, which PET-MAD quenched and r²SCAN relaxed. They are from PBE0 with 1/ε∞ of exact exchange, in one snapshot of PET-MAD's zero-point and 300 K vibrations. The channel's edges are HSE06's at r²SCAN's lattice, with the valence edge raised as spin–orbit coupling raises r²SCAN's. The code is our DFT code, but for the channel's lattice and spin–orbit shift and the glass's ε∞, which are VASP's.", "check_against_measurements": {"summary": "This method failed its check, against internal photoemission from one group on 12 channels and photoemission from seven groups on silicon. Between channels, a change in the insulator's conduction edge over the channel's valence edge was 0.68 eV off (root mean square), where 0.5 was allowed and predicting no change gives 0.70. A change of insulator was 0.69 eV off for electrons, against 0.64, and 0.87 for holes, against 0.92. Without silica, both were about twice as far off as predicting no change. Against internal photoemission, the conduction edges of insulators other than silica lay 0.5 eV too low on silicon, on average, and 0.5 eV too high on germanium. Barriers for holes were 0.7 eV too high on average, and Al₂O₃'s and HfO₂'s on silicon 0.9 to 2.3 eV too high. Nine of the alloy channels weren't compared, SiGe among them. The channel's gap, which the barrier for electrons subtracts, is unchecked, as are the density, the permittivity and the bonds.", "properties": {}}, "caveats": ["The potential feels no long-range field, and it sets where the ions near the interface end up, and so the interface's dipole. Melting eight pairs again in r²SCAN moved their mean barriers by up to 0.7 eV, and the standard errors leave that out.", "A stack has a gap if r²SCAN gives it over 0.3 eV at its one k-point. The others are averaged in, and the mean is unsound if they are the majority.", "By our own rule, a cell is partly crystallised if its cations' strongest Bragg peak is over half a perfect crystal's. Glassy ones have 0.15 to 0.4 of it, and some lie between.", "The hybrid's gaps of these glasses can miss those of real films by about 2 eV either way. Silica's is 9.9 eV against a measured 8.9 (Afanas'ev and Stesmans, 2000)."], "against_photoemission": "This very pair wasn't compared. In the check's Al₂Hf₂O₇ on Si, the insulator's conduction edge over the channel's valence edge is 0.76 eV below one group's measured value, and the barrier for holes is 1.77 eV above one group's measured value. In the check's HfO₂ on Si, the insulator's conduction edge over the channel's valence edge is 0.65 eV below the median of 3 series of measurements (whose values span 0.1 eV), and the barrier for holes is 1.12 eV above the median of 6 series of measurements (whose values span 0.6 eV). In the check's Hf₀.₇Si₀.₃O₂ on Si, the insulator's conduction edge over the channel's valence edge is 0.37 eV below the median of 2 series of measurements (whose values span 0.5 eV), and the barrier for holes is 1.20 eV above the median of 2 series of measurements (whose values span 0.6 eV). In the check's Hf₀.₉Si₀.₁O₂ on Si, the insulator's conduction edge over the channel's valence edge is 0.25 eV below one group's measured value, and the barrier for holes is 0.63 eV above one group's measured value. This design may miss by another amount.", "this_stack": {"electron_barrier_ev": 0.945, "hole_barrier_ev": 2.949, "r2scan_gap_at_one_k_point_ev": 1.224}, "mean_of_all_stacks": {"electron_barrier_ev": 0.668, "hole_barrier_ev": 3.225, "percent_with_a_gap": 100.0}, "partly_crystallised": false, "strongest_bragg_peak_of_the_cations": 0.178, "mean_atom_of_the_channel_faces": {"bonds_to_insulator_anions": 2.0, "bonds_to_insulator_cations": 0.125, "bonds_along_the_face": 0.0, "share_with_under_four_bonds": 0.0}, "largest_force_left_ev_angstrom": 0.056, "quench_ps": 14.1, "structure_from_learned_potential": {"lattice_angstrom": [[10.88, 0.0, 0.0], [0.0, 10.88, 0.0], [0.0, 0.0, 30.835]], "sites_fractional": [["Si", 0.018, 0.0166, 0.4326], ["Si", 0.2099, 0.2407, 0.4479], ["Si", 0.978, 0.477, 0.4377], ["Si", 0.2834, 0.7743, 0.4463], ["Si", 0.4824, 0.9903, 0.4469], ["Si", 0.7776, 0.2623, 0.4407], ["Si", 0.5021, 0.5241, 0.4428], ["Si", 0.7134, 0.7267, 0.4439], ["Si", 0.1235, 0.3753, 0.3954], ["Si", 0.3661, 0.1307, 0.4043], ["Si", 0.1364, 0.8702, 0.3983], ["Si", 0.3747, 0.6334, 0.3962], ["Si", 0.6185, 0.3731, 0.4031], ["Si", 0.8753, 0.1273, 0.3915], ["Si", 0.6191, 0.879, 0.3999], ["Si", 0.8659, 0.6262, 0.3997], ["Si", 0.0024, 0.2523, 0.3502], ["Si", 0.2535, 0.0031, 0.3544], ["Si", 0.9989, 0.7491, 0.3554], ["Si", 0.2511, 0.5027, 0.3533], ["Si", 0.4958, 0.249, 0.3568], ["Si", 0.7461, 0.9965, 0.353], ["Si", 0.5019, 0.754, 0.3525], ["Si", 0.7448, 0.4968, 0.3549], ["Si", 0.125, 0.125, 0.3087], ["Si", 0.375, 0.375, 0.3087], ["Si", 0.125, 0.625, 0.3087], ["Si", 0.375, 0.875, 0.3087], ["Si", 0.625, 0.125, 0.3087], ["Si", 0.875, 0.375, 0.3087], ["Si", 0.625, 0.625, 0.3087], ["Si", 0.875, 0.875, 0.3087], ["Si", 0.0, 0.0, 0.2646], ["Si", 0.25, 0.25, 0.2646], ["Si", 0.0, 0.5, 0.2646], ["Si", 0.25, 0.75, 0.2646], ["Si", 0.5, 0.0, 0.2646], ["Si", 0.75, 0.25, 0.2646], ["Si", 0.5, 0.5, 0.2646], ["Si", 0.75, 0.75, 0.2646], ["Si", 0.125, 0.375, 0.2205], ["Si", 0.375, 0.125, 0.2205], ["Si", 0.125, 0.875, 0.2205], ["Si", 0.375, 0.625, 0.2205], ["Si", 0.625, 0.375, 0.2205], ["Si", 0.875, 0.125, 0.2205], ["Si", 0.625, 0.875, 0.2205], ["Si", 0.875, 0.625, 0.2205], ["Si", 0.0, 0.25, 0.1764], ["Si", 0.25, 0.0, 0.1764], ["Si", 0.0, 0.75, 0.1764], ["Si", 0.25, 0.5, 0.1764], ["Si", 0.5, 0.25, 0.1764], ["Si", 0.75, 0.0, 0.1764], ["Si", 0.5, 0.75, 0.1764], ["Si", 0.75, 0.5, 0.1764], ["Si", 0.125, 0.125, 0.1323], ["Si", 0.375, 0.375, 0.1323], ["Si", 0.125, 0.625, 0.1323], ["Si", 0.375, 0.875, 0.1323], ["Si", 0.625, 0.125, 0.1323], ["Si", 0.875, 0.375, 0.1323], ["Si", 0.625, 0.625, 0.1323], ["Si", 0.875, 0.875, 0.1323], ["Si", 0.9996, 0.0068, 0.0853], ["Si", 0.2419, 0.2541, 0.085], ["Si", 0.0063, 0.4996, 0.0865], ["Si", 0.2506, 0.7512, 0.0864], ["Si", 0.4974, 0.9991, 0.0863], ["Si", 0.7533, 0.2439, 0.0897], ["Si", 0.4943, 0.5045, 0.0908], ["Si", 0.7536, 0.7493, 0.0897], ["Si", 0.1162, 0.3793, 0.0343], ["Si", 0.3698, 0.1273, 0.0425], ["Si", 0.1323, 0.8833, 0.0424], ["Si", 0.3769, 0.6228, 0.042], ["Si", 0.6276, 0.3786, 0.0534], ["Si", 0.869, 0.1327, 0.0382], ["Si", 0.6282, 0.867, 0.0446], ["Si", 0.8884, 0.6361, 0.0456], ["Si", 0.9425, 0.296, 0.991], ["Si", 0.2429, 0.0124, 0.9927], ["Si", 0.9879, 0.7825, 0.9984], ["Si", 0.2778, 0.4837, 0.9943], ["Si", 0.4927, 0.2766, 0.0085], ["Si", 0.7632, 0.9749, 0.999], ["Si", 0.5451, 0.703, 0.0026], ["Si", 0.7514, 0.5052, 0.0125], ["Hf", 0.2094, 0.4243, 0.8874], ["O", 0.7603, 0.2048, 0.6041], ["O", 0.4765, 0.6099, 0.8644], ["O", 0.1923, 0.7805, 0.7939], ["O", 0.2421, 0.7057, 0.4901], ["Zn", 0.3874, 0.2706, 0.9305], ["O", 0.752, 0.7762, 0.492], ["O", 0.2722, 0.9347, 0.7123], ["O", 0.4436, 0.1372, 0.8908], ["O", 0.5479, 0.0675, 0.5901], ["O", 0.3674, 0.0243, 0.8195], ["Hf", 0.8654, 0.0801, 0.8438], ["Hf", 0.42, 0.4207, 0.7438], ["O", 0.2004, 0.6527, 0.7123], ["O", 0.1303, 0.1476, 0.73], ["O", 0.3491, 0.395, 0.5797], ["O", 0.7641, 0.4569, 0.74], ["O", 0.8368, 0.4065, 0.9849], ["Hf", 0.13, 0.5654, 0.7651], ["O", 0.417, 0.4869, 0.4845], ["Zn", 0.4152, 0.4151, 0.6394], ["O", 0.9782, 0.7874, 0.864], ["O", 0.7199, 0.752, 0.6128], ["O", 0.0144, 0.4545, 0.8876], ["O", 0.5414, 0.9142, 0.8742], ["O", 0.6096, 0.6226, 0.4586], ["O", 0.3203, 0.3739, 0.6911], ["Zn", 0.5298, 0.7244, 0.7361], ["O", 0.9464, 0.9619, 0.475], ["O", 0.318, 0.5856, 0.637], ["Hf", 0.7683, 0.9513, 0.7378], ["Zn", 0.3015, 0.9151, 0.7733], ["O", 0.8899, 0.3917, 0.5695], ["O", 0.5785, 0.9712, 0.7477], ["Zn", 0.4083, 0.9463, 0.5705], ["O", 0.7535, 0.1895, 0.8809], ["O", 0.0659, 0.8625, 0.5542], ["O", 0.1948, 0.5714, 0.8462], ["O", 0.8743, 0.6802, 0.5527], ["O", 0.3881, 0.3787, 0.9904], ["O", 0.649, 0.5973, 0.9898], ["Hf", 0.5568, 0.9732, 0.8115], ["O", 0.9249, 0.004, 0.705], ["O", 0.5778, 0.3422, 0.6369], ["O", 0.4522, 0.7981, 0.7884], ["Zn", 0.9445, 0.1503, 0.5006], ["Hf", 0.1215, 0.2217, 0.7936], ["O", 0.3911, 0.3781, 0.8771], ["Hf", 0.5977, 0.1476, 0.6439], ["O", 0.4309, 0.1299, 0.6731], ["O", 0.9398, 0.2874, 0.6693], ["O", 0.767, 0.4978, 0.6429], ["Hf", 0.852, 0.3552, 0.8844], ["O", 0.9503, 0.2574, 0.9394], ["Hf", 0.9652, 0.2348, 0.6054], ["O", 0.7079, 0.7628, 0.7213], ["O", 0.9821, 0.6338, 0.7993], ["Hf", 0.0225, 0.8401, 0.8057], ["O", 0.5262, 0.3925, 0.8049], ["O", 0.3808, 0.8836, 0.4595], ["Zn", 0.6048, 0.8665, 0.9276], ["O", 0.0456, 0.5221, 0.4816], ["Hf", 0.6573, 0.7187, 0.5527], ["O", 0.7492, 0.962, 0.8094], ["Zn", 0.23, 0.5127, 0.4969], ["Zn", 0.482, 0.426, 0.5388], ["O", 0.5673, 0.3077, 0.725], ["Zn", 0.645, 0.4597, 0.6887], ["O", 0.1261, 0.3206, 0.5962], ["O", 0.6886, 0.0002, 0.9532], ["O", 0.6063, 0.2935, 0.543], ["O", 0.2893, 0.0728, 0.5578], ["O", 0.6195, 0.5388, 0.5604], ["Hf", 0.6863, 0.2978, 0.774], ["O", 0.2096, 0.2467, 0.8515], ["Zn", 0.9709, 0.5307, 0.5391], ["Hf", 0.6269, 0.512, 0.8466], ["O", 0.9767, 0.2317, 0.8459], ["O", 0.3169, 0.2597, 0.7751], ["O", 0.3392, 0.9634, 0.9556], ["Zn", 0.6439, 0.8311, 0.6589], ["Zn", 0.3834, 0.6595, 0.9193], ["O", 0.7743, 0.184, 0.4868], ["Hf", 0.2957, 0.7559, 0.662], ["O", 0.1087, 0.829, 0.6596], ["O", 0.1262, 0.0779, 0.9688], ["Zn", 0.6226, 0.14, 0.9175], ["O", 0.5762, 0.161, 0.8107], ["Hf", 0.6543, 0.1104, 0.5376], ["O", 0.775, 0.9703, 0.5489], ["Hf", 0.413, 0.2386, 0.8323], ["Zn", 0.9274, 0.185, 0.7166], ["Zn", 0.0141, 0.6163, 0.8647], ["O", 0.6832, 0.0062, 0.675], ["O", 0.997, 0.1243, 0.5554], ["O", 0.2682, 0.5345, 0.9426], ["O", 0.7684, 0.384, 0.8253], ["Zn", 0.1348, 0.0131, 0.5768], ["O", 0.2045, 0.2893, 0.9334], ["Zn", 0.859, 0.6363, 0.6156], ["Hf", 0.7103, 0.3887, 0.5886], ["O", 0.9423, 0.0255, 0.8971], ["Hf", 0.344, 0.6802, 0.826], ["O", 0.0529, 0.7502, 0.9532], ["O", 0.8732, 0.8776, 0.987], ["O", 0.0225, 0.027, 0.8046], ["O", 0.3202, 0.5467, 0.7781], ["Hf", 0.0921, 0.1534, 0.909], ["O", 0.5033, 0.7471, 0.9537], ["O", 0.5168, 0.8173, 0.5519], ["O", 0.5153, 0.5568, 0.7164], ["O", 0.8048, 0.1581, 0.7604], ["O", 0.3129, 0.7848, 0.8803], ["Hf", 0.1807, 0.4911, 0.6084], ["O", 0.0217, 0.5639, 0.6329], ["O", 0.0818, 0.0911, 0.6338], ["Zn", 0.4533, 0.9782, 0.7027], ["O", 0.0879, 0.3865, 0.7729], ["O", 0.5479, 0.2382, 0.9617], ["O", 0.898, 0.8196, 0.7591], ["Hf", 0.8184, 0.6382, 0.7598], ["Hf", 0.0983, 0.9953, 0.6861], ["O", 0.2957, 0.8261, 0.6021], ["O", 0.1758, 0.0026, 0.8856], ["O", 0.5466, 0.0483, 0.4899], ["Hf", 0.3523, 0.9638, 0.89], ["Zn", 0.2674, 0.2443, 0.5563], ["O", 0.7057, 0.6354, 0.8103], ["O", 0.471, 0.8081, 0.6796], ["Zn", 0.2931, 0.203, 0.7054], ["O", 0.7228, 0.4765, 0.8994], ["O", 0.1547, 0.574, 0.5537], ["Zn", 0.2078, 0.754, 0.5522], ["Zn", 0.0439, 0.6828, 0.6804], ["O", 0.2317, 0.3116, 0.4937], ["O", 0.9669, 0.5773, 0.7209], ["Zn", 0.904, 0.4507, 0.6834], ["Hf", 0.9021, 0.8604, 0.5279], ["O", 0.88, 0.3689, 0.453], ["Zn", 0.0425, 0.8803, 0.9124], ["O", 0.0961, 0.1351, 0.4569]]}, "structure_after_r2scan": {"lattice_angstrom": [[10.88, 0.0, 0.0], [0.0, 10.88, 0.0], [0.0, 0.0, 30.835]], "sites_fractional": [["Si", 0.0207, 0.0113, 0.4313], ["Si", 0.2108, 0.2348, 0.446], ["Si", 0.9777, 0.4729, 0.4362], ["Si", 0.2837, 0.7695, 0.4438], ["Si", 0.481, 0.9843, 0.4454], ["Si", 0.7802, 0.2586, 0.4398], ["Si", 0.5047, 0.5195, 0.4417], ["Si", 0.7144, 0.7214, 0.4423], ["Si", 0.1237, 0.3718, 0.3947], ["Si", 0.3672, 0.1274, 0.4037], ["Si", 0.1376, 0.8666, 0.3969], ["Si", 0.3771, 0.6291, 0.3953], ["Si", 0.6202, 0.3686, 0.4028], ["Si", 0.8766, 0.123, 0.3913], ["Si", 0.6199, 0.8757, 0.3997], ["Si", 0.8667, 0.6236, 0.3988], ["Si", 0.0013, 0.2501, 0.3497], ["Si", 0.2534, 0.0021, 0.3536], ["Si", 0.9982, 0.7478, 0.3545], ["Si", 0.2505, 0.501, 0.3528], ["Si", 0.4956, 0.2475, 0.3561], ["Si", 0.7453, 0.995, 0.3526], ["Si", 0.502, 0.7528, 0.3519], ["Si", 0.7444, 0.4949, 0.3544], ["Si", 0.125, 0.125, 0.3087], ["Si", 0.375, 0.375, 0.3087], ["Si", 0.125, 0.625, 0.3087], ["Si", 0.375, 0.875, 0.3087], ["Si", 0.625, 0.125, 0.3087], ["Si", 0.875, 0.375, 0.3087], ["Si", 0.625, 0.625, 0.3087], ["Si", 0.875, 0.875, 0.3087], ["Si", 0.0, 0.0, 0.2646], ["Si", 0.25, 0.25, 0.2646], ["Si", 0.0, 0.5, 0.2646], ["Si", 0.25, 0.75, 0.2646], ["Si", 0.5, 0.0, 0.2646], ["Si", 0.75, 0.25, 0.2646], ["Si", 0.5, 0.5, 0.2646], ["Si", 0.75, 0.75, 0.2646], ["Si", 0.125, 0.375, 0.2205], ["Si", 0.375, 0.125, 0.2205], ["Si", 0.125, 0.875, 0.2205], ["Si", 0.375, 0.625, 0.2205], ["Si", 0.625, 0.375, 0.2205], ["Si", 0.875, 0.125, 0.2205], ["Si", 0.625, 0.875, 0.2205], ["Si", 0.875, 0.625, 0.2205], ["Si", 0.0, 0.25, 0.1764], ["Si", 0.25, 0.0, 0.1764], ["Si", 0.0, 0.75, 0.1764], ["Si", 0.25, 0.5, 0.1764], ["Si", 0.5, 0.25, 0.1764], ["Si", 0.75, 0.0, 0.1764], ["Si", 0.5, 0.75, 0.1764], ["Si", 0.75, 0.5, 0.1764], ["Si", 0.125, 0.125, 0.1323], ["Si", 0.375, 0.375, 0.1323], ["Si", 0.125, 0.625, 0.1323], ["Si", 0.375, 0.875, 0.1323], ["Si", 0.625, 0.125, 0.1323], ["Si", 0.875, 0.375, 0.1323], ["Si", 0.625, 0.625, 0.1323], ["Si", 0.875, 0.875, 0.1323], ["Si", 0.0008, 0.0061, 0.0853], ["Si", 0.2424, 0.2537, 0.085], ["Si", 0.0066, 0.4991, 0.0867], ["Si", 0.2515, 0.7503, 0.087], ["Si", 0.4987, 0.9981, 0.0866], ["Si", 0.7544, 0.2428, 0.0898], ["Si", 0.4952, 0.5033, 0.091], ["Si", 0.754, 0.7488, 0.0897], ["Si", 0.1167, 0.3787, 0.0341], ["Si", 0.3731, 0.1275, 0.0431], ["Si", 0.134, 0.8813, 0.0429], ["Si", 0.3775, 0.6225, 0.0425], ["Si", 0.6295, 0.3783, 0.0539], ["Si", 0.8699, 0.1317, 0.0379], ["Si", 0.6278, 0.866, 0.0444], ["Si", 0.8892, 0.6355, 0.0458], ["Si", 0.9418, 0.2964, 0.9913], ["Si", 0.2488, 0.0094, 0.995], ["Si", 0.9901, 0.7802, 0.9992], ["Si", 0.2801, 0.4818, 0.995], ["Si", 0.4958, 0.2768, 0.0092], ["Si", 0.7659, 0.972, 0.9997], ["Si", 0.5455, 0.7006, 0.0028], ["Si", 0.7524, 0.5048, 0.0131], ["Hf", 0.211, 0.421, 0.8879], ["O", 0.7663, 0.1915, 0.5996], ["O", 0.4781, 0.608, 0.8636], ["O", 0.1911, 0.7739, 0.7894], ["O", 0.2411, 0.6976, 0.487], ["Zn", 0.392, 0.2717, 0.931], ["O", 0.7579, 0.7682, 0.4902], ["O", 0.2833, 0.9942, 0.7204], ["O", 0.4455, 0.1362, 0.8919], ["O", 0.5541, 0.0508, 0.5875], ["O", 0.3709, 0.0228, 0.8223], ["Hf", 0.8688, 0.0723, 0.8458], ["Hf", 0.4176, 0.4177, 0.7428], ["O", 0.2125, 0.6292, 0.7075], ["O", 0.1034, 0.1529, 0.7328], ["O", 0.3534, 0.373, 0.5785], ["O", 0.7679, 0.45, 0.7372], ["O", 0.8372, 0.4069, 0.9846], ["Hf", 0.1325, 0.5673, 0.7625], ["O", 0.4196, 0.4795, 0.4832], ["Zn", 0.415, 0.371, 0.6381], ["O", 0.9828, 0.782, 0.8647], ["O", 0.7204, 0.7398, 0.6106], ["O", 0.0153, 0.4465, 0.8859], ["O", 0.5457, 0.9129, 0.8751], ["O", 0.6109, 0.6185, 0.4585], ["O", 0.3244, 0.3506, 0.6916], ["Zn", 0.5334, 0.7199, 0.7374], ["O", 0.9519, 0.9527, 0.4738], ["O", 0.3313, 0.5601, 0.6336], ["Hf", 0.7719, 0.9491, 0.7378], ["Zn", 0.3011, 0.9173, 0.776], ["O", 0.8939, 0.3839, 0.5689], ["O", 0.5826, 0.961, 0.7476], ["Zn", 0.4127, 0.9307, 0.5665], ["O", 0.7547, 0.1854, 0.8814], ["O", 0.0674, 0.8503, 0.5546], ["O", 0.1981, 0.5739, 0.8496], ["O", 0.8761, 0.6696, 0.551], ["O", 0.3916, 0.3782, 0.9905], ["O", 0.6504, 0.5966, 0.9897], ["Hf", 0.5594, 0.9685, 0.8119], ["O", 0.9305, 0.9904, 0.7045], ["O", 0.5876, 0.3255, 0.6364], ["O", 0.4499, 0.797, 0.7885], ["Zn", 0.9447, 0.1382, 0.4998], ["Hf", 0.115, 0.2266, 0.7936], ["O", 0.3927, 0.3755, 0.8766], ["Hf", 0.6121, 0.1297, 0.6403], ["O", 0.4504, 0.1215, 0.6704], ["O", 0.9322, 0.2812, 0.6668], ["O", 0.7686, 0.4901, 0.6414], ["Hf", 0.8516, 0.3504, 0.8825], ["O", 0.952, 0.2559, 0.9397], ["Hf", 0.9677, 0.2249, 0.604], ["O", 0.7092, 0.7516, 0.7196], ["O", 0.9816, 0.6277, 0.7984], ["Hf", 0.0214, 0.8312, 0.8057], ["O", 0.5229, 0.3869, 0.8041], ["O", 0.3786, 0.8792, 0.4588], ["Zn", 0.6064, 0.8624, 0.9289], ["O", 0.0476, 0.5164, 0.4799], ["Hf", 0.6614, 0.7044, 0.5499], ["O", 0.7492, 0.9608, 0.8108], ["Zn", 0.2324, 0.5034, 0.493], ["Zn", 0.4833, 0.4128, 0.537], ["O", 0.5646, 0.3073, 0.7252], ["Zn", 0.6424, 0.4542, 0.687], ["O", 0.1295, 0.3084, 0.5954], ["O", 0.6917, 0.9963, 0.9535], ["O", 0.6084, 0.2828, 0.542], ["O", 0.2922, 0.0572, 0.5581], ["O", 0.6231, 0.5255, 0.5584], ["Hf", 0.683, 0.2898, 0.7731], ["O", 0.2054, 0.2468, 0.8524], ["Zn", 0.9743, 0.5211, 0.5371], ["Hf", 0.6248, 0.5057, 0.8452], ["O", 0.9669, 0.2302, 0.8405], ["O", 0.3138, 0.2507, 0.7756], ["O", 0.3423, 0.9585, 0.9572], ["Zn", 0.653, 0.8142, 0.6592], ["Zn", 0.3826, 0.6569, 0.9192], ["O", 0.7766, 0.1776, 0.4854], ["Hf", 0.3114, 0.7282, 0.6569], ["O", 0.144, 0.8294, 0.6683], ["O", 0.1322, 0.0763, 0.9709], ["Zn", 0.6247, 0.1363, 0.9188], ["O", 0.5746, 0.157, 0.8096], ["Hf", 0.6573, 0.1012, 0.5353], ["O", 0.7822, 0.9643, 0.5467], ["Hf", 0.4111, 0.2325, 0.8326], ["Zn", 0.9275, 0.1779, 0.7152], ["Zn", 0.0167, 0.6104, 0.8644], ["O", 0.6923, 0.9908, 0.674], ["O", 0.0049, 0.1159, 0.5539], ["O", 0.2696, 0.532, 0.9434], ["O", 0.7651, 0.3788, 0.8234], ["Zn", 0.1363, 0.0006, 0.5769], ["O", 0.2088, 0.2886, 0.9351], ["Zn", 0.863, 0.6249, 0.6135], ["Hf", 0.7135, 0.379, 0.5874], ["O", 0.9475, 0.0249, 0.8995], ["Hf", 0.3452, 0.677, 0.8264], ["O", 0.0548, 0.7472, 0.9538], ["O", 0.8758, 0.8754, 0.987], ["O", 0.0189, 0.0146, 0.807], ["O", 0.3189, 0.5424, 0.7791], ["Hf", 0.0979, 0.1502, 0.9129], ["O", 0.5032, 0.7427, 0.9536], ["O", 0.5215, 0.8035, 0.5481], ["O", 0.5132, 0.5532, 0.7159], ["O", 0.7935, 0.1482, 0.7549], ["O", 0.3147, 0.7844, 0.8796], ["Hf", 0.1872, 0.4771, 0.6056], ["O", 0.0329, 0.565, 0.6294], ["O", 0.0815, 0.0814, 0.6337], ["Zn", 0.4616, 0.9705, 0.7011], ["O", 0.0923, 0.3921, 0.7729], ["O", 0.5512, 0.2373, 0.9624], ["O", 0.8912, 0.8142, 0.7613], ["Hf", 0.819, 0.6319, 0.7583], ["Hf", 0.1051, 0.9994, 0.6884], ["O", 0.3016, 0.8009, 0.5982], ["O", 0.1801, 0.0018, 0.8874], ["O", 0.5455, 0.0405, 0.4887], ["Hf", 0.3561, 0.9616, 0.8918], ["Zn", 0.2678, 0.2282, 0.5534], ["O", 0.6994, 0.6275, 0.807], ["O", 0.4699, 0.8007, 0.6796], ["Zn", 0.316, 0.1802, 0.7118], ["O", 0.724, 0.4729, 0.8974], ["O", 0.1628, 0.5583, 0.5509], ["Zn", 0.2078, 0.7406, 0.5485], ["Zn", 0.0579, 0.6794, 0.6767], ["O", 0.2342, 0.302, 0.4925], ["O", 0.9693, 0.5806, 0.7177], ["Zn", 0.9004, 0.4436, 0.6848], ["Hf", 0.9055, 0.8511, 0.5264], ["O", 0.8786, 0.3676, 0.4528], ["Zn", 0.0469, 0.877, 0.9128], ["O", 0.0983, 0.129, 0.4556]]}, "definitions": "The barrier for holes is the channel's valence edge less the insulator's, and that for electrons is the insulator's conduction edge less the channel's. By our own rule, the glass's valence edge passes over one filled level for every 20 anions, which in oxides usually puts it 0.2 to 0.7 eV under the highest, and with nitrogen can put it further. Its conduction edge passes over up to as many empty levels that are spread over fewer than ten atoms.", "run_times": ["r²SCAN and HSE06 on the channel's crystal in our DFT code (8 atoms): 26 s on 16 vCPUs (Intel Xeon).", "melt, quench and vibrations of the glass with PET-MAD, 6 runs (115 atoms): 2,592 to 3,859 s each on 4 vCPUs (AMD EPYC).", "r²SCAN relaxation of the glass in our DFT code, 6 runs (115 atoms): 152 to 586 s each on 16 vCPUs (AMD EPYC, Intel Xeon).", "levels of the glass in our DFT code, once with HSE06 and twice with dielectric-dependent PBE0, 6 runs (115 atoms): 566 to 1,072 s each on 16 vCPUs (AMD EPYC, Intel Xeon).", "melt and quench of the insulator on the channel with PET-MAD, 10 runs (229 atoms): 698 to 1,132 s each on 16 vCPUs (AMD EPYC, Intel Xeon).", "r²SCAN relaxation of the stack in our DFT code, 10 runs (229 atoms): 133 to 486 s each on 16 vCPUs (AMD EPYC, Intel Xeon)."]}